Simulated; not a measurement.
{"formula": "NaSrPS4", "space_group": "P2_1/m", "property": "Bader charges", "method": {"name": "r²SCAN+rVV10, with Bader's analysis of the density", "program": "our DFT code", "known_error": "In our tests on over 100 crystals, our DFT code's and VASP's mean charges of an element differed by 0.01 e in the median, and by about 0.3 e at most, in perchlorates, where our DFT code's match a calculation with all the electrons."}, "notes": ["A Bader charge is not an oxidation state: in a salt it's usually smaller, and in an alloy it also counts how the atoms share the space.", "Our own script averages the atoms' charges, and gives any maximum of the density on a bond between two like atoms of a non-metal or metalloid to those atoms.", "The remaining notes are on the crystal's structure and ground state.", "The gap in r²SCAN+rVV10 is typically 20 to 30% too narrow, by our tests."], "structure": {"cell": {"a": 6.536, "b": 6.539, "c": 8.176, "beta": 105.27}, "sites": [["Na", "2e", 0.2399, 0.25, 0.049], ["Sr", "2e", 0.2266, 0.25, 0.5478], ["P", "2e", 0.7882, 0.25, 0.7112], ["S", "2e", 0.5846, 0.25, 0.8599], ["S", "2e", 0.6429, 0.25, 0.4552], ["S", "4f", 0.0138, 0.5022, 0.2385]], "relaxed_in": "r²SCAN+rVV10", "starting_structure": "a calculated one from the Alexandria database"}, "values": {"mean_charges_e": {"Na": 0.89, "Sr": 1.56, "P": 1.62, "S": -1.02}, "mean_basin_volumes_Å3": {"Na": 10.6, "Sr": 18.5, "P": 9.9, "S": 32.4}}, "ground_state": {"method": "r²SCAN+rVV10", "program": "our DFT code", "energy_above_hull_meV_per_atom": 11, "magnetic_order": "none"}, "notes_on_the_results": {"notes": ["The remaining notes are on the crystal's structure and ground state.", "Another structure of this formula, one built by analogy with a form of TlSrPS₄, in space group P2_12_12_1, lies 8 meV per atom below the crystal."]}, "run_times": {"this_property": ["Our DFT code, r²SCAN+rVV10 single point with Bader charges (14 atoms, 120 k-points): 11 s on 16 vCPUs (Intel Xeon)."]}}